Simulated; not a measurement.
{"formula": "K3LaAc2S6", "space_group": "C2/m", "property": "effective masses", "method": {"name": "r²SCAN+rVV10 without spin–orbit coupling or phonons, as the bare bands' conductivity masses, averaged over each edge's carriers at 300 K", "program": "The DFT code and BoltzTraP2 26.3.1"}, "notes": ["A carrier's mass is the harmonic mean over directions.", "The distance to the next band is the least at one k-point, among the states within 0.1 eV of the edge.", "Spin–orbit coupling on its heavy atoms can change the masses markedly.", "Coordinates of k are in the reciprocal axes of the conventional cell.", "The remaining notes are on the crystal's structure and ground state.", "The gap in r²SCAN+rVV10 is typically 20 to 30% too narrow, by our tests."], "caution": "Some of these results are doubtful; see the notes after them.", "values": {"electron_mass_mₑ": 0.64, "electron_masses_by_direction_mₑ": {"at 15° from [10−1]": 0.67, "across that direction": 0.63}, "electron_density_of_states_mass_mₑ": 1.5, "effective_density_of_conduction_states_at_300_K_per_cm3": 4.7e+19, "conduction_bottom_at": "zone-boundary point k = (0.5, 0.5, 0)", "distance_to_the_next_conduction_band_eV": 0.28, "hole_mass_mₑ": 3.6, "hole_masses_by_direction_mₑ": {"along b": 3.0, "at 24° from [101]": 3.1, "at 18° from [10−1]": 5.8}, "hole_density_of_states_mass_mₑ": 4.9, "effective_density_of_valence_states_at_300_K_per_cm3": 2.7e+20, "valence_top_at": "Γ", "distance_to_the_next_valence_band_eV": 0.0}, "structure": {"cell": {"a": 19.249, "b": 4.363, "c": 8.856, "beta": 104.42}, "sites": [["K", "2a", 0, 0, 0], ["K", "4i", 0.3336, 0, 0.6663], ["La", "2c", 0, 0, 0.5], ["Ac", "4i", 0.3344, 0, 0.1691], ["S", "4i", 0.1565, 0, 0.5964], ["S", "4i", 0.1733, 0, 0.0664], ["S", "4i", 0.4941, 0, 0.276]], "relaxed_in": "r²SCAN+rVV10", "starting_structure": "a calculated one from the Alexandria database"}, "ground_state": {"method": "r²SCAN+rVV10", "program": "dft", "energy_above_hull_meV_per_atom": 3, "magnetic_order": "none"}, "notes_on_the_results": {"notes": ["Two bands meet at the valence top, to within 5 meV.", "A check of the slopes at some points suggests that the interpolation makes the holes about 10% too heavy."], "on_the_method": {"known_error": "We have no test on bands as narrow as its holes', whose masses depend strongly on the functional, and whose real carriers often hop as small polarons, while in our tests the electrons' masses of 12 semiconductors were 8% off HSE06's."}}, "run_times": {"this_property": ["r²SCAN+rVV10 single point with band energies, 6 runs (12 atoms, 24 k-points): from 12 s (bands at 198 k-points) to 60 s (bands at 320 k-points) on 16 vCPUs, summing to 2.9 min.", "BoltzTraP2, band interpolation and Boltzmann transport (12 atoms, 9 bands, 755 irreducible k-points): 28 s on 4 vCPUs (Intel Xeon).", "Together these used 49 vCPU-minutes."]}}